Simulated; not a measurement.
{"formula": "HfGa", "space_group": "Cmcm", "property": "orbital make-up of the electronic states", "method": {"name": "r²SCAN, with Löwdin's projections of the states", "program": "our DFT code", "known_error": "In our tests on 61 crystals, our DFT code and VASP agreed within 0.05 eV on a centre and 1 point on a share nine times in ten, but another choice of orbitals often changes a share by 10 to 60% of itself, and typically moves a centre by 0.1 eV, or by 0.3 for an early metal's d and 0.7 for a metal's p."}, "notes": ["Our DFT code projects the states on free atoms' orbitals, made orthogonal by Löwdin's method, and our own script averages over energy, so counts and shares are approximate.", "A shell's centre is the mean energy of the middle 80% of its filled states, over all its element's atoms, and its marks are the means around their 10% and 90% points. Its count includes its share of the bonds, so a formally empty shell has one too.", "Energies are from the Fermi level, and states are counted down to −17 eV. A shell may have gaps between its marks, so its centre is a mean and needn't be a level. Weight in a distant band can pull a mark far out, and the centre too.", "Densities of states are of both spins, and are converged to about 5%, except beside narrow peaks and in dips. Those at the Fermi level are averaged over about 0.1 eV, so beside a steep edge they take in its tail.", "The rest of the states lies in shells that aren't named, such as most elements' outer s, or in no orbital, as between the atoms. Most metals' empty p shells aren't projected on, so their neighbours' counts and shares take in part of that weight.", "These states are calculated without spin–orbit coupling, which would split Hf 5d."], "structure": {"cell": {"a": 3.893, "b": 10.055, "c": 3.773}, "sites": [["Hf", "4c", 0, 0.1432, 0.25], ["Ga", "4c", 0, 0.4183, 0.25]], "relaxed_in": "r²SCAN", "starting_structure": "a calculated one from the Alexandria database"}, "values": {"filled_shells": {"Hf 5d": {"electrons_per_atom": 3.0, "centre_eV": -1.88, "lower_mark_eV": -5.9, "upper_mark_eV": -0.4}, "Ga 4s": {"electrons_per_atom": 1.0, "centre_eV": -6.96, "lower_mark_eV": -9.5, "upper_mark_eV": -3.2}, "Ga 4p": {"electrons_per_atom": 2.4, "centre_eV": -2.82, "lower_mark_eV": -7.1, "upper_mark_eV": -0.9}}, "states_at_the_fermi_level_per_eV_per_atom": 0.45, "mean_states_per_eV_per_atom_in_ranges_from_the_fermi_level": {"−1.5 to 0 eV": 0.74, "−0.3 to 0 eV": 0.49, "0 to 0.3 eV": 0.47, "0 to 1.5 eV": 0.36}, "shares_at_the_fermi_level_percent": {"Hf 5d": 84, "Ga 4p": 13, "the rest": 3}, "states_at_the_fermi_level_per_eV_per_atom_of_its_element": {"Hf 5d": 0.76, "Ga 4s": 0.004, "Ga 4p": 0.12}}, "ground_state": {"method": "r²SCAN", "program": "our DFT code", "energy_above_hull_meV_per_atom": 0, "magnetic_order": "none"}, "notes_on_the_results": {"notes": ["Within 1.5 eV of the Fermi level the density of states, per eV and atom and averaged over about 0.1 eV, is highest (1.15) at the lower end of that range. Within 1.5 eV of the Fermi level it is lowest (0.20) at +1.30 eV."]}, "run_times": {"this_property": ["Our DFT code, r²SCAN single point with density of states (4 atoms, 10×10×10 k-mesh, 5,508-point k-mesh for the density of states): 15 s on 16 vCPUs (AMD EPYC)."]}}